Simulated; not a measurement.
{"formula": "Rb2ReS4", "space_group": "Pnma", "property": "magnetic ground state among collinear orders", "method": {"name": "r²SCAN+rVV10", "program": "dft", "known_error": "On metals with no moment on V to Ni or in an f shell in our tests, it told rightly whether a magnet has a net moment or is an antiferromagnet in 4 of 7, gave moments to 7 of 18 that have no magnetic order, and made weak magnets' moments several times too large. Its competing phases and elements may have used any of our builds. Put on one zero, their energies agreed within 0.13 meV per atom in nine of ten, but about one magnetic run in fifty ended in another state."}, "notes": ["The moments are spins alone, and a site's is that within a sphere whose radius is about 0.4 of its atom's shortest bond.", "A label such as S1 counts that element's sites, in the structure's order.", "The values with spin–orbit coupling rest on a further run, with no atom moved and the spins started along c. All the others leave it out.", "The polarisation is averaged over about 0.1 eV.", "The magnetic orders were compared without spin–orbit coupling, which is strong on Re, and can change which is lowest.", "r²SCAN+rVV10 can give a metal moments that are too large, or that the real one lacks, and can choose the wrong order."], "caution": "Some of these results are doubtful; see the notes after them.", "values": {"magnetic_order": "ferromagnetic", "kind_of_order_is_decided_in_this_method": true, "net_moment_μB_per_formula_unit": 1.0, "magnetisation_T": 0.057, "site_moments_μB": {"Re": 0.45, "S1": 0.03, "S2": 0.04}, "spin_polarisation_at_fermi_level_percent": 99, "whole_band_gap_of_the_insulating_spin_eV": 1.72, "with_spin_orbit": {"sizes_of_spin_moments_μB": {"Re": 0.43}, "net_spin_moment_μB_per_formula_unit": 0.97}, "without_it_on_the_same_k_points": {"sizes_of_spin_moments_μB": {"Re": 0.45}, "net_spin_moment_μB_per_formula_unit": 1.0}, "list_of_orders": [{"order": "parallel spins", "energy_meV_per_magnetic_atom": 0}, {"order": "spins opposed in half of the Re–Re pairs at 6.16 Å, half at 6.22 Å, half at 6.44 Å and none at 7.03 Å", "energy_meV_per_magnetic_atom": 6.3}, {"order": "spins opposed in all of the Re–Re pairs at 6.16 Å, none at 6.22 Å, half at 6.44 Å and half at 7.03 Å", "energy_meV_per_magnetic_atom": 11.4}, {"order": "spins opposed in all of the Re–Re pairs at 6.16 Å, all at 6.22 Å, all at 6.44 Å and none at 7.03 Å", "energy_meV_per_magnetic_atom": 13.3}]}, "structure": {"cell": {"a": 9.599, "b": 6.893, "c": 12.257}, "sites": [["Rb", "4c", 0.0391, 0.25, 0.165], ["Rb", "4c", 0.3408, 0.25, 0.8925], ["Re", "4c", 0.2521, 0.25, 0.5751], ["S", "4c", 0.2096, 0.25, 0.401], ["S", "4c", 0.4759, 0.25, 0.6082], ["S", "8d", 0.156, 0.5035, 0.6473]], "relaxed_in": "r²SCAN+rVV10", "starting_structure": "a calculated one from the Alexandria database"}, "ground_state": {"method": "r²SCAN+rVV10", "program": "dft", "energy_above_hull_meV_per_atom": 11}, "notes_on_the_results": {"notes": ["By their coarse meshes of k-points, the list's energies can be several meV off.", "This is the lowest state found from 12 collinear starts. The list's distances and energies, per Re, are from rougher runs with fewer k-points, on the structure relaxed from parallel spins. With the full k-points, and relaxed only where that promised a gain, the best other state lies 6.9 meV per Re higher. The list leaves out further states, from +18.7 up.", "The ground state's Fermi level lies about 0.5 eV above a gap of about 1.1 eV, with 4 electrons between them for every 28 atoms. It is a half-metal, with its gap in the minority spin."]}}